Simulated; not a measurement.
{"formula": "Ti4SnC2As", "space_group": "P-6m2", "property": "Mössbauer parameters", "of": {"nucleus": "119Sn"}, "method": {"name": "r²SCAN", "program": "dft", "known_error": "In our tests its isomer shifts missed 27 measured ones by 0.12 mm/s on average, and its splittings were typically a quarter off, and too large for tin(II)."}, "notes": ["The parameters are for atoms at rest. Velocities are for the γ ray of 23.87 keV. The splitting has the sign of eQVzz, for the excited level's tabulated quadrupole moment Q of −132 mb (Stone, IAEA, INDC(NDS)-0833, 2021).", "The isomer shift is against CaSnO₃ or SnO₂, from the density at the nucleus by a straight line that is fitted to the measured shifts of 27 sites. How well it ranks similar crystals hasn't been tested.", "Spin–orbit coupling is left out, which can move the gradients at and beside Sn. In our tests it moved some heavy elements' by next to nothing, and Bi's in Bi₂Se₃ by over half."], "structure": {"cell": {"a": 3.189, "c": 12.791}, "sites": [["Ti", "2g", 0, 0, 0.3566], ["Ti", "2h", "1/3", "2/3", 0.1812], ["Sn", "1a", 0, 0, 0], ["C", "2i", "2/3", "1/3", 0.2668], ["As", "1d", "1/3", "2/3", 0.5]], "relaxed_in": "r²SCAN", "starting_structure": "a calculated one from the Open Quantum Materials Database"}, "values": {"sites": {"Sn": {"isomer_shift_mm_per_s": 2.05, "quadrupole_splitting_mm_per_s": 2.57, "Vzz_1e21_V_per_m2": -31.0, "asymmetry": 0, "Vzz_axis": "along c"}}}, "ground_state": {"method": "r²SCAN", "program": "dft", "energy_above_hull_meV_per_atom": 20, "magnetic_order": "none"}, "notes_on_the_results": {"notes": ["By Löwdin's projections, Sn's valence shell holds 1.46 s and 2.92 p electrons, of which the p orbital along the axis of Vzz holds 1.26 electrons, and the two across it 0.83 each on average. These counts move charge from anions to cations, so they compare only between sites with like neighbours, and to about 0.03 electron. In our tests such counts followed large changes of a gradient, but not always those of about 10%. In a few test crystals an s electron was worth about +3.6 mm/s of shift, and a p electron −0.4."]}, "run_times": {"this_property": ["r²SCAN single point with electric field gradients (8 atoms, 4,732 k-points): 16 s on 16 vCPUs (AMD EPYC).", "r²SCAN single point with electric field gradients (8 atoms, 2,000 k-points): 32 s on 4 vCPUs (AMD EPYC).", "r²SCAN single point (8 atoms, 1,024 k-points): 28 s on 4 vCPUs (AMD EPYC).", "Together these used 8.3 vCPU-minutes."]}}